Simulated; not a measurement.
{"formula": "LaNiRuB2", "space_group": "I-4m2", "property": "relaxed structure and formation energy", "method": {"name": "r²SCAN", "program": "dft", "known_error": "On alloys and other crystals with few anions or none in our tests, it missed measured formation enthalpies by 0.05 eV per atom and volumes by 1.5% on average. Its competing phases and elements may have used any of our builds. Put on one zero, their energies agreed within 0.13 meV per atom in nine of ten, but about one magnetic run in fifty ended in another state."}, "notes": ["A learned potential took the relaxation's first steps, and DFT finished it. No distortion of lower symmetry was looked for, except any that an order of spins or orbitals brings, so the crystal may be unstable against one.", "The hull is built from a list of measured and predicted phases of these elements, in the same method. Most of those were relaxed by a learned potential and then loosely by DFT, which in a few left the potential's cell as it was.", "In our tests the cohesive energies of 22 transition metals missed by 0.4 eV per atom on average, and a compound carries its elements' errors in proportion.", "The states at the Fermi level are averaged over about 0.1 eV.", "Our list of phases has no other structure of this formula, so none was compared."], "values": {"formation_energy_eV_per_atom": -0.534, "energy_above_hull_meV_per_atom": 11, "cohesive_energy_eV_per_atom": 5.99, "band_gap_eV": 0.0, "states_at_fermi_level_per_eV_per_atom": 0.39, "unenhanced_sommerfeld_coefficient_mJ_per_K2_per_mol_of_atoms": 0.91, "density_g_per_cm3": 7.36, "volume_Å3_per_atom": 14.46, "magnetic_order": "none", "dimensions_of_bonding": 3, "is_polar": false, "nearest_neighbours_Å": {"Ni–B": 2.07, "Ru–B": 2.07, "La–B": 3.13}, "neighbours": {"La": "8 B at 3.13 Å, 4 Ni at 3.21 Å, 4 Ru at 3.21 Å and 4 La at 3.72 Å [LaB₈ cube; 2 more B at 3.53 Å]", "Ni": "4 B at 2.07 Å, 4 Ru at 2.63 Å and 4 La at 3.21 Å", "Ru": "4 B at 2.07 Å, 4 Ni at 2.63 Å and 4 La at 3.21 Å", "B": "2 Ni at 2.07 Å, 2 Ru at 2.07 Å and 4 La at 3.13 Å"}, "shortest_distances_of_other_pairs_Å": {"Ni–Ni": 3.72, "Ru–Ru": 3.72}, "lowest_mixture_of_other_formulas": [{"formula": "LaRu2B2", "space_group": "Fddd", "share_of_atoms": 0.5, "formation_energy_eV_per_atom": -0.593, "structure_is_by_analogy": true}, {"formula": "LaNi3B", "space_group": "Imma", "share_of_atoms": 0.333, "formation_energy_eV_per_atom": -0.433, "structure_is_from": "the Materials Project"}, {"formula": "LaB4", "space_group": "P4/mbm", "share_of_atoms": 0.167, "formation_energy_eV_per_atom": -0.623, "structure_is_from": "the Materials Project"}], "energy_above_that_mixture_meV_per_atom": 11}, "structure": {"cell": {"a": 3.715, "c": 10.476}, "sites": [["La", "2a", 0, 0, 0], ["Ni", "2c", 0, 0.5, 0.25], ["Ru", "2d", 0, 0.5, 0.75], ["B", "4e", 0, 0, 0.3369]], "relaxed_in": "r²SCAN", "before_relaxation": {"source": "a calculated one, made by putting other elements into a structure from the Materials Project or the Crystallography Open Database and relaxing it with the learned potential PET-OMat", "space_group": "I-4m2", "cell": {"a": 3.728, "c": 10.419}, "sites": [["La", "2a", 0, 0, 0], ["Ni", "2c", 0, 0.5, 0.25], ["Ru", "2d", 0, 0.5, 0.75], ["B", "4e", 0, 0, 0.3391]]}}, "notes_on_the_results": {"notes": ["The formation energy is relative to double hcp La, ferromagnetic fcc Ni, hcp Ru and α-rhombohedral B.", "No lower state came from starting with parallel or opposed spins."]}, "run_times": {"relaxation_and_ground_state": ["The learned potential PET-OMat, first guess at the structure, which DFT may not use (5 atoms): 8 s on 4 vCPUs (AMD EPYC).", "r²SCAN single point, 9 runs: from 7 s (5 atoms, 512 k-points, light settings) to 28 s (10 atoms, 256 k-points, spin-polarised, light settings) on 4 vCPUs (AMD EPYC), summing to 1.9 min.", "r²SCAN single point (10 atoms, 288 k-points, spin-polarised, light settings): 13 s on 16 vCPUs (AMD EPYC).", "r²SCAN relaxation (5 atoms, 512 k-points, 6 steps): 14 s on 4 vCPUs (AMD EPYC).", "r²SCAN single point with band energies (5 atoms, 800 k-points, bands at 284 k-points): 18 s on 4 vCPUs (AMD EPYC).", "Together these used 14 vCPU-minutes."]}}